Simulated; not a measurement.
{"fragment": "SiH2I2", "formula": "SiH2I2", "covered_by": "iPr-dad*, 1 in the cell, or 0.7 a nm²", "abbreviations": {"iPr-dad": "1,4-diisopropyl-1,4-diazabutadiene, C8H16N2"}, "face": "CoSi₂(111)", "about": "Part of a network of reactions for the thermal atomic layer deposition of CoSi2 on itself. The slab was cut from the crystal at rev-vdW-DF2's lattice (a = 5.349 Å), and is 10.7 Å thick, with its lowest 50% of atoms held and Si outermost. In rev-vdW-DF2 it had the lowest surface energy of 18 endings of 9 low-index faces that aren't polar, each in its smallest cell, at chemical potentials midway between those of the film's equilibria with its two neighbouring solids. In rev-vdW-DF2's tests of this slab with Cl, CO and an adatom, a finer k-mesh than the energies' moved an energy of adsorption by up to 0.02 eV (1.6%), a wider cell (where the site was the same) by 0.01 eV (1.2%), and more held layers by 0.09 eV (7.5%), where the percentages are of those energies' mean size.", "method": "Plane-wave PAW DFT in our DFT code. rev-vdW-DF2 made the structures and vibrations, from starts that learned potentials proposed, and r²SCAN+rVV10, optB88-vdW and RPBE are single points on those structures. optB88-vdW is close kin to rev-vdW-DF2, so their agreement shows little. RPBE has no dispersion, so it binds large fragments too weakly, to the slab and to each other. A star marks what is adsorbed. Energies are electronic, with no zero-point energy unless they say so. PET-MAD ran with D3 dispersion. The slab is Co48Si96, with its lowest 72 atoms held, in a cell of 1.49 nm² by 30 Å, with a dipole correction. Its k-mesh is 2×2 shifted for structures and 3×3 shifted for energies, which are extrapolated from a Gaussian smearing of 0.2 eV. Each energy had a search for lower electronic states. rev-vdW-DF2's also tested for a magnet, and the other methods have spin only where it found one. In a bond or a structure the slab's atoms are marked (s) and the layer's (l), and z is from the slab's highest atom under the layer alone. Atoms count as bonded within 1.22 times the sum of their covalent radii plus 0.1 Å, and hollows of different stacking aren't told apart. Wavenumbers are with the slab held still, so by the reduced mass the stretch of a bond to one of its atoms is too low, by up to about half where that atom is much the lighter. The layer is held still too, so the stretch of a heavy atom's bond to one of its light atoms can be several times too low. The layer's copies are spectators, and whatever the equation names is added to them. Every structure has that same count, which stay whole on the slab but are arranged anew, and its energy is taken against the layer alone, as its own search arranged it, which needn't be the lowest way. What is added can squeeze the spectators into the rest of a small cell, which can cost more than on a wide face at this coverage. Only a metal atom that is added, bare or in a complex, may bond to spectators, and not if one of its ligands is their like. Any other bond to one counts as another species, and so as another step. Whether such a layer would form, or last at a process's temperature, isn't tested here.", "the_layer_alone_in_rev-vdW-DF2": {"copies_by_their_bonds": {"N to 1 Co and 1 Si (×2)": 1}}, "known_errors": ["Against 9 binding energies of H, O and small molecules on Ru, Rh and Ir, derived from measurements, the mean absolute error was 0.33 eV (29% of the mean size) in rev-vdW-DF2, 0.49 (43%) in r²SCAN+rVV10, 0.33 (29%) in optB88-vdW and 0.29 (25%) in RPBE. In rev-vdW-DF2, all of them were too strong. RPBE's error is mostly that of NH₃ and two alkanes, which it binds too weakly or not at all. In rev-vdW-DF2, 7 differences between them of over 0.2 eV (0.61 on average) were 25% off, and 100% had the right sign. So rev-vdW-DF2 missed our pass mark (0.2 eV and 25%, with differences under 50% off and 85% right in sign). Trends between faces are barely tested. No measured case had a halogen, a precursor or a large ligand, or was on Mo or a compound.", "That check is of clean faces. Among spectators only two values were checked, water's binding among O on Ru and CO's barrier to burning among O on Rh (with 0.44 of a layer, against the measured 0.5), and the mean absolute error was 0.18 eV (20% of the mean size) in rev-vdW-DF2, 0.33 (37%) in r²SCAN+rVV10, 0.18 (21%) in optB88-vdW and 0.27 (30%) in RPBE. These are too few for a pass.", "A lower arrangement may exist. A fragment that is no step's reactant has seldom had such a start.", "Of 161 random states and tops on covered faces, a search twice as long from another seed found one lower by over 0.1 eV for 29 (18%), by 1.12 eV at most, and only a higher one for 25. It found one for 1 of the 2 that had none.", "In 14 random cases with no spin in the narrower cells, VASP's r²SCAN+rVV10 gave the saddles' heights over their two ends within 0.008 eV of this program's on average (1.0% of their mean size), and 0.04 eV at worst."], "search": "The learned potential PET-MAD relaxed 56 starts, and then 32 changes to the lowest. The starts brought the free molecule down onto the layer or into a hole in it, or took its poses from the clean face, so a lower form may lie behind a barrier. Another learned potential relaxed the lowest again. DFT relaxed 4 of the proposed structures.", "reaction": "SiH2I2(g) → SiH2I2*", "its_energy_eV": {"covered": {"rev-vdW-DF2": -0.66, "r²SCAN+rVV10": -0.66, "optB88-vdW": -0.81, "RPBE": 0.26, "range": "1.07 eV, 179% of their mean size (0.15 eV without RPBE)", "signs": "differ, but only by RPBE's"}, "clean": {"rev-vdW-DF2": -0.53, "r²SCAN+rVV10": -0.53, "optB88-vdW": -0.63, "RPBE": 0.24}}, "rise_from_the_clean_face_eV": {"rev-vdW-DF2": -0.13, "r²SCAN+rVV10": -0.13, "optB88-vdW": -0.18, "RPBE": 0.03, "range": "0.21 eV, 179% of their mean size (0.05 eV without RPBE)", "signs": "too near zero to tell"}, "in_rev-vdW-DF2": {"bonded": "it lies clear of the slab", "bonded_on_the_clean_face": "no bond to the slab", "bonds_to_the_slab_Å": "none, and the nearest contact is 3.00 Å", "own_bonds_Å": {"I1–Si2": 2.46, "Si2–H3": 1.49, "Si2–H4": 1.49, "Si2–I5": 2.46}, "bader_charge_e": -0.01, "bader_charges_e": {"I1": -0.51, "Si2": 2.25, "H3": -0.63, "H4": -0.62, "I5": -0.5}, "work_function_eV": {"the_layer_alone": 4.18, "with_it": 4.21}, "wavenumbers_cm-1": "13 17 18 26 28 70 83 307 367 464 625 743 871 2141 2175", "to_the_nearest_spectators_Å": ["I1–H(l) 3.60"], "structure_Å": "I1 0.00 0.00 3.35; Si2 -2.32 0.80 3.60; H3 -2.44 1.42 4.95; H4 -2.60 1.75 2.50; I5 -3.93 -1.05 3.45; H(l) 1.51 -3.27 3.48"}, "notes": ["Some of the clean face's values are from a cell of another width."], "run_times": ["a search for a fragment's layers with the learned potential PET-MAD (274 atoms): 5,647 s on 16 vCPUs (AMD EPYC).", "anneals by molecular dynamics, and relaxations with a learned potential, and not DFT (170 atoms): 119 s on one shared H100.", "relaxations with a learned potential, and not DFT, 2 runs (170 to 175 atoms): 2 to 3 s each on one shared H100.", "rev-vdW-DF2 relaxation of a slab in our DFT code, 9 runs (170 to 175 atoms): 263 to 687 s each on 16 vCPUs (AMD EPYC, Intel Xeon).", "rev-vdW-DF2 single point on a slab in our DFT code, with a search for lower electronic states, 4 runs (170 to 175 atoms): 105 to 1,624 s each on 16 vCPUs (AMD EPYC, Intel Xeon).", "a search for a fragment's poses with the learned potential PET-MAD (149 atoms): 952 s on 16 vCPUs (AMD EPYC).", "a search for a fragment's poses among spectators with the learned potential PET-MAD (175 atoms): 620 s on 16 vCPUs (Intel Xeon).", "r²SCAN+rVV10 single point on a slab in our DFT code, with a search for lower electronic states, 2 runs (170 to 175 atoms): 313 to 783 s each on 16 vCPUs (AMD EPYC, Intel Xeon).", "optB88-vdW single point on a slab in our DFT code, with a search for lower electronic states, 2 runs (170 to 175 atoms): 244 to 367 s each on 16 vCPUs (Intel Xeon).", "RPBE single point on a slab in our DFT code, with a search for lower electronic states, 2 runs (170 to 175 atoms): 94 to 142 s each on 16 vCPUs (AMD EPYC).", "rev-vdW-DF2 force constants of an adsorbate by finite differences in our DFT code (175 atoms): 857 s on 16 vCPUs (AMD EPYC)."]}